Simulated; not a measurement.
{"formula": "CdSnAs2", "space_group": "I-42d", "property": "the elastic constants, and the bulk, shear and Young's moduli", "method": {"name": "small strains, starting from the crystal as relaxed in rev-vdW-DF2", "program": "VASP 6.6.1", "run_in": "rev-vdW-DF2", "as_run": ["VASP strained the relaxed crystal, in rev-vdW-DF2."], "in_general": "The cell is strained slightly along each independent direction, its atoms are relaxed, and the elastic constants are read from the stresses, in the ground state's own method and magnetic order. The moduli are Hill's means for a dense polycrystal at 0 K. They say how a perfect crystal gives at first, and nothing of when it yields or breaks. Our DFT code, VASP or ABINIT gives the forces and stresses, and our own scripts fit the constants to them. Outside our DFT code they also relax the atoms, and they correct VASP's stress for its cutoff."}, "notes": ["VASP strained the relaxed crystal, in rev-vdW-DF2."], "values": {"bulk_modulus_in_GPa": 50, "shear_modulus_in_GPa": 23, "Young's_modulus_in_GPa": 59}, "structure": {"cell": {"a": 6.168, "c": 12.1}, "sites": [["Cd", "4a", 0, 0, 0], ["Sn", "4b", 0, 0, 0.5], ["As", "8d", 0.2519, 0.25, 0.125]], "relaxed_in": "rev-vdW-DF2", "starting_structure": "a calculated one from the Materials Project"}, "notes_on_the_results": {"notes": ["Elastic constants in GPa (atoms relaxed under strains of about 1%, x along a and y in the plane of a and b): C₁₁ = 69.4, C₁₂ = 40.4, C₁₃ = 40.5, C₃₃ = 67.7, C₄₄ = 30.9, C₆₆ = 30.3.", "A polycrystal, by Hill's mean: bulk modulus 49.9 GPa, shear modulus 22.5 GPa, Young's modulus 58.7 GPa, Poisson's ratio 0.30."]}, "run_times": {"this_calculation": ["The learned potential PET-OMat, finite-difference Hessian to precondition DFT's relaxation, 4 runs (8 atoms): 8 to 9 s each on 4 vCPUs (AMD EPYC), summing to 35 s.", "VASP, rev-vdW-DF2 relaxation in a fixed cell for the elastic constants, 4 runs (8 atoms, 11×11×11 k-mesh): from 10 min (2 steps) to 37 min (3 steps) on 16 vCPUs, summing to 94 min.", "Together these used 25 vCPU-hours."]}}